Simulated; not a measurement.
{"formula": "SbSBr", "space_group": "Pnma", "property": "relaxed structure and formation energy", "method": {"name": "r²SCAN+rVV10", "program": "our DFT code", "known_error": "On crystals of molecules or chains in our tests, it missed measured formation enthalpies by 0.07 eV per atom and volumes by 3% on average. Its competing phases and elements may have used any of our builds. Put on one zero, their energies agreed within 0.13 meV per atom in nine of ten, but about one magnetic run in fifty ended in another state."}, "notes": ["A learned potential took the relaxation's first steps, and DFT finished it. No distortion of lower symmetry was looked for, except any that an order of spins or orbitals brings, so the crystal may be unstable against one.", "The values with spin–orbit coupling rest on a further run, with no atom moved. All the others leave it out. In our tests on six compounds, our DFT code and VASP differed by 0.01 eV per atom on average in the coupling's effect on the formation energy.", "The hull is built from a list of measured and predicted phases of these elements, in the same method. Most of those were relaxed by a learned potential and then loosely by DFT, which in a few left the potential's cell as it was.", "The gap in r²SCAN+rVV10 is typically 20 to 30% too narrow, by our tests."], "structure": {"cell": {"a": 8.332, "b": 3.948, "c": 9.774}, "sites": [["Sb", "4c", 0.1199, 0.25, 0.1331], ["S", "4c", 0.339, 0.25, 0.4531], ["Br", "4c", 0.0129, 0.25, 0.6762]], "relaxed_in": "r²SCAN+rVV10", "before_relaxation": {"source": "a measured one from the Crystallography Open Database", "space_group": "Pnma", "cell": {"a": 8.178, "b": 3.934, "c": 9.7}, "sites": [["Sb", "4c", 0.1231, 0.25, 0.1321], ["S", "4c", 0.337, 0.25, 0.4518], ["Br", "4c", 0.0132, 0.25, 0.6768]]}}, "values": {"formation_energy_eV_per_atom": -0.518, "energy_above_hull_meV_per_atom": 0, "cohesive_energy_eV_per_atom": 2.97, "band_gap_eV": 1.96, "gap_is_direct": false, "least_direct_gap_eV": 2.11, "density_g_per_cm3": 4.83, "volume_Å3_per_atom": 26.79, "magnetic_order": "none", "formation_energy_with_spin_orbit_eV_per_atom": -0.507, "band_gap_with_spin_orbit_eV": 1.88, "least_direct_gap_with_spin_orbit_eV": 2.01, "dimensions_of_bonding": 1, "is_polar": false, "nearest_neighbours_Å": {"Sb–S": 2.49, "Sb–Br": 2.93}, "neighbours": {"Sb": "3 S (1 at 2.49 and 2 at 2.67 Å) and 2 Br at 2.93 Å", "S": "3 Sb (1 at 2.49 and 2 at 2.67 Å)", "Br": "2 Sb at 2.93 Å (85° apart)"}, "shortest_distances_of_other_pairs_Å": {"Sb–Sb": 3.83}, "lowest_mixture_of_other_formulas": [{"formula": "Sb2S3", "space_group": "Pnma", "share_of_atoms": 0.556, "formation_energy_eV_per_atom": -0.319, "structure_is_from": "the Materials Project"}, {"formula": "SbBr3", "space_group": "Pnma", "share_of_atoms": 0.444, "formation_energy_eV_per_atom": -0.663, "structure_is_from": "the Materials Project"}], "energy_above_that_mixture_meV_per_atom": -46}, "measured": ["Measured at an unlisted temperature: a = 8.178 Å, b = 3.934 Å and c = 9.700 Å (Inushima, Journal of Physics and Chemistry of Solids 60, 587, 1999; COD 1521208). The relaxed volume is 3.0% larger. In the measured cell, the relaxed fractional coordinates put every atom within 0.03 Å of its measured place.", "The measured band gap is 2.2 eV, an indirect gap, at an unstated temperature, taken here to be of the form with space group Pnma (quoted by Butler et al., arXiv:1412.6929, 2014).", "A measured gap includes the effects of vibrations and of spin–orbit coupling, which usually narrow it, and an optical one is lower again by the exciton's binding. Where the gap is indirect, a value that isn't said to be direct or indirect may be the lowest direct gap.", "Measured: band gap 2.2 eV (single crystal, photoconductivity spectrum).", "Measured: band gap 2.22 eV (SbSI type).", "Measured: density 4.94 g/cm³ (298 K, X-ray).", "Measured: optical gap 2.22 eV (optical absorption).", "Measured: optical gap 2.2 eV (approximate, light absorption).", "Measured: volume 26.18 Å³/atom (diffraction).", "Measured: volume 26.75 Å³/atom (diffraction)."], "notes_on_the_results": {"notes": ["Through its 3 S and 2 Br, Sb shares edges with 4 Sb.", "The strongest bonds, judged by their lengths, form chains, and the shortest contact between those is S–Br at 3.48 Å.", "The formation energy is relative to rhombohedral Sb, orthorhombic S₈ and solid Br₂.", "No other structure of this formula was found to lie lower.", "No moments survive from a start with parallel spins.", "The band gap is indirect, from a point near k = (0, 0.22, 0) to a point near k = (0.25, 0, 0.33). The least direct gap lies at a point near k = (0.21, 0, 0.37). Here k is in the reciprocal axes of the conventional cell."]}, "run_times": {"relaxation_and_ground_state": ["Our DFT code, r²SCAN+rVV10 single point, 2 runs (12 atoms): 5 s (20 k-points) and 12 s (36 k-points, spin-polarised) on 4 vCPUs (AMD EPYC).", "Our DFT code, r²SCAN+rVV10 relaxation, 2 runs (12 atoms): 9 s (36 k-points, 9 steps) and 9 s (126 k-points, 2 steps) on 16 vCPUs (Intel Xeon).", "Our DFT code, r²SCAN+rVV10 single point with band energies, 2 runs (12 atoms, 36 k-points): 6 s (bands at 69 k-points) and 7 s (bands at 33 k-points) on 16 vCPUs (Intel Xeon).", "Our DFT code, r²SCAN+rVV10 single point with band energies (12 atoms, 36 k-points, bands at 7 k-points): 6 s on 4 vCPUs (AMD EPYC).", "Our DFT code, r²SCAN+rVV10+SOC single point with band energies (12 atoms, 20 k-points, bands at 15 k-points): 23 s on 16 vCPUs (Intel Xeon).", "Together these used 16 vCPU-minutes."]}}